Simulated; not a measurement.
{"formula": "Sb4Se3", "space_group": "R-3m", "property": "lattice thermal conductivity", "of": {"temperature_K": 300}, "method": {"name": "the phonons' Boltzmann equation with three-phonon, four-phonon and isotope scattering but none by electrons, and wave-like tunnelling between branches, on forces from r²SCAN+rVV10", "program": "The DFT code, phono3py 4.13 and FourPhonon 1.3, with our own scripts for the force constants", "known_error": "In our tests near 300 K, some in PBEsol, crystals that were too anharmonic for this method or had imaginary modes came out at 0.3 to 4 times the measured value."}, "notes": ["An element's sites are numbered in the order in which the structure lists them.", "The supercells' electrons are smeared by 0.2 eV, which weakens any anomaly that comes from the Fermi surface.", "Wavevectors q are in the reciprocal axes of the conventional cell.", "The values leave out spin–orbit coupling."], "caution": "Some of these results are doubtful; see the notes after them.", "structure": {"cell": {"a": 4.12, "c": 81.28}, "sites": [["Sb", "6c", 0, 0, 0.0352], ["Sb", "6c", 0, 0, 0.2469], ["Sb", "6c", 0, 0, 0.3177], ["Sb", "6c", 0, 0, 0.4647], ["Se", "6c", 0, 0, 0.1086], ["Se", "6c", 0, 0, 0.1837], ["Se", "6c", 0, 0, 0.4011]], "relaxed_in": "r²SCAN+rVV10", "starting_structure": "a calculated one, made by putting other elements into a structure from the Materials Project or the Crystallography Open Database and relaxing it with the learned potential PET-OMat"}, "values": {"conductivity_W_per_m_K": null}, "ground_state": {"method": "r²SCAN+rVV10", "program": "dft", "energy_above_hull_meV_per_atom": 22, "magnetic_order": "none"}, "notes_on_the_results": {"notes": ["The conductivity isn't settled, since at 300 K the calculated widths of its phonons are on average 10.5% of their frequencies, and we trust this perturbation theory only up to 8%. The fitted force constants give no imaginary phonon.", "Much of the heat would pass by tunnelling between modes, which this method overestimates in a crystal of weakly bound layers, chains or molecules. The solution itself came to 0.93 W/(m K), as a mean over directions. That and the figures below may be far off, and count as no values. In our tests, crystals that were too anharmonic mostly came out at 0.4 to 0.9 times their measured conductivities, but CuI at 4 times. The force constants were fitted to the forces in 86 randomly displaced supercells, without the long-range forces of Born charges, which need a gap.", "By direction, the solution came to 1.21 W/(m K) in the plane of a and b, and 0.38 along c. The lowest isn't settled, since much of it is tunnelling between modes, which this method overestimates across weakly bound layers or chains.", "In r²SCAN+rVV10 the crystal has no gap, or one of under 0.1 eV. Heat that electrons carry, which is most of a good metal's, is left out, and so is their scattering of phonons. In our test, InAs, InSb and black phosphorus, whose calculated gaps are under 0.1 eV, came within 13% of their measured conductivities. Cu, TiC and θ-TaN came within 15% of the lattice's part in published calculations that have that scattering, but W was 4 times as high. Al was about 2 to 3.5 times as high as published even without it. TiN, HfN, TaC and NbC, which were checked for their high values, were 4 to 9 times as high as published lattice parts.", "The heat capacity is 1.42 MJ/(m³ K). In displacements as large as classical thermal motion's, the cubic forces are 20% of the harmonic ones. The strongest bonds set that figure, which says little of a loosely held atom. Over all the modes, most of which carry little heat, the phonons' widths are on average 10.5% of their frequencies. Four-phonon collisions make 18% of the scattering of those that carry the heat.", "Half of the heat is carried by phonons below 39 cm⁻¹, and nine tenths below 119, in a spectrum that reaches 196. Half is carried by free paths of over 5.7 nm, in modes that hold 2.8% of the heat capacity. Half is carried by phonons that are faster than 1.5 km/s, and half by those that live longer than 4.5 ps. These medians follow whichever modes still carry the heat, so more scattering can raise them.", "By frequency, in steps of 20 cm⁻¹ from zero, the shares of the heat are 19, 33, 24, 9, 3, 4, 2 and 2%, with 4% above 160. By branch, counted from the lowest at each wavevector, the first 6 carry 14, 10, 12, 4, 4 and 5%, and the other 36 together 52%.", "These are the 8 modes with the largest shares of the heat on this mesh of 729 wavevectors, each with its number of equivalent wavevectors, its frequency, speed and lifetime, and their joint share: branch 3 at q = (0, 0, 1/3), ×2, 3 cm⁻¹, 2.3 km/s, 430 ps, 1.6%; branch 8 at q = (1/9, 0, 2/3), ×6, 36 cm⁻¹, 2.7 km/s, 5.4 ps, 1.3%; branch 8 at q = (1/9, 0, 1/3), ×6, 36 cm⁻¹, 2.6 km/s, 5.1 ps, 1.2%; branch 8 at q = (1/9, 0, 1), ×6, 36 cm⁻¹, 2.8 km/s, 5.3 ps, 1.2%; branch 8 at q = (1/9, 0, 0), ×6, 37 cm⁻¹, 2.6 km/s, 4.7 ps, 1.2%; branch 1 at q = (0, 1/9, 2/3), ×6, 16 cm⁻¹, 1.8 km/s, 11 ps, 1.2%; branch 3 at q = (1/9, 0, 1/3), ×6, 20 cm⁻¹, 1.8 km/s, 9.6 ps, 1.1%; branch 1 at q = (0, 1/9, 1/3), ×6, 17 cm⁻¹, 1.8 km/s, 10 ps, 1.1%. The modes nearest Γ also stand for the longer waves that the mesh misses, so their shares, and those of the lowest frequencies, depend on the mesh. The four-phonon rates are sampled at random, so the lifetime and share of a mode that is scattered mostly that way can be far off.", "It would be 20% higher without four-phonon scattering, the same with one isotope of each element, and 2% lower by relaxation times, which treat every collision as resisting the flow. Tunnelling between modes gives 37% of it, or 0.35 W/(m K), which is left out of the shares of the heat above. Our own correction for the longest sound waves, which phono3py's mesh samples poorly, has taken 13% off the conductivity. In grains of 100 nm, whose walls scatter every phonon, it is 0.86 W/(m K), or 92% as much. That includes 0.33 W/(m K) of tunnelling, which was calculated again with the walls' scattering added to the modes' widths. Of the heat in those grains, tunnelling aside, half is carried below 41 cm⁻¹ and nine tenths below 119, and the lowest three branches carry 34%. Tunnelling isn't calculated again for the mean values without four-phonon scattering and with one isotope of each element, but is held at 0.35 W/(m K).", "By the fitted force constants, the lowest optical mode at Γ is 16 cm⁻¹, moving the atoms mostly perpendicular to c, with 65% of its kinetic energy on Sb (32% on Sb2 and 31% on Sb4) and 35% on Se (13% on Se3 and 11% on Se1); and the lowest mode of the waves that double the cell, at q = (0, 0, 3/2), is 11 cm⁻¹, moving the atoms mostly perpendicular to c, with 58% of its kinetic energy on Sb (29% on Sb4 and 27% on Sb2) and 42% on Se (15% on Se2 and 14% on Se1). Under 40 cm⁻¹ the fit can be off by tens of cm⁻¹, and can hide a weak instability. A mode can be low because its atoms are heavy, so these shares needn't show which atom is held most loosely.", "At 300 K its phonons are strongly damped. Heat then also shifts their frequencies, which is left out, and can change the value by a third or more.", "A separate calculation of its harmonic spectrum, by frozen waves, found no imaginary mode at its own wavevectors."]}, "run_times": {"this_property": ["Drawing of randomly displaced supercells: 1 s on 4 vCPUs (AMD EPYC).", "r²SCAN+rVV10 single point, 90 runs: from 21 s (42 atoms, 16 k-points) to 91 s (70 atoms, 36 k-points) on 16 vCPUs (AMD EPYC), summing to 63 min.", "phono3py and FourPhonon, phonon Boltzmann transport with three-phonon scattering and randomly sampled four-phonon processes, after a fit of force constants to given forces (14 atoms, 729 three-phonon q-points): 6.4 min on 16 vCPUs (AMD EPYC).", "Together these used 19 vCPU-hours."]}}